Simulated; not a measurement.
{"formula": "CrNiRh2", "space_group": "P4/mmm", "property": "magnetocrystalline anisotropy and orbital moments", "method": {"name": "r²SCAN with spin–orbit coupling, in the projected form, by second variation, summed by tetrahedra", "program": "dft", "known_error": "On 20 ferromagnetic metals in our tests, given their measured structures and orders, it had the measured easy direction for 16 and the anisotropy constant within a factor of two for 10, but another order can reverse its sign. r²SCAN has no unique form for spins that can tilt. On 60 random magnets with small cells, in the DFT code but with smearing, older PAW data and coarser k-meshes, the spin–orbit part in its multicollinear form, which we trust less, differed from the projected form's by a median of 21%, and had the other sign for 6. In the projected form, second variation came within 10% of self-consistent runs for 56 of the 58 of those that had both."}, "notes": ["In the calculated order, spins are opposed in all of the Cr–Ni pairs at 2.66 Å and in none of the Cr–Cr pairs at 3.62 Å. The real crystal's pattern can be another.", "The anisotropy is for 0 K, and includes the dipolar energy. We haven't tested the orbital moments against measurements.", "The remaining notes are on the crystal's structure and ground state.", "r²SCAN puts the magnetic metals Cr, Fe and Co too low in energy beside many of their compounds, so one that has been made can seem unstable, most of all where that element is among its competing phases.", "r²SCAN can give a metal moments that are too large, or that the real one lacks, and can choose the wrong order."], "structure": {"cell": {"a": 3.768, "c": 3.622}, "sites": [["Cr", "1a", 0, 0, 0], ["Ni", "1c", 0.5, 0.5, 0], ["Rh", "2e", 0, 0.5, 0.5]], "relaxed_in": "r²SCAN", "starting_structure": "a calculated one, made by putting other elements into a structure from the Materials Project or the Crystallography Open Database and relaxing it with the learned potential PET-OMat"}, "values": {"anisotropy_constant_MJ_per_m3": 1.28, "anisotropy_energy_meV_per_magnetic_atom": 0.21, "easy_axis": "c", "direction_is_clear_of_the_k_point_error": true, "spin_magnetisation_T": 0.17, "orbital_moments_μB": {"spins along c": {"Cr": -0.007, "Ni": 0.064, "Rh": 0.058}, "spins along a": {"Cr": 0.001, "Ni": 0.051, "Rh": 0.063}}}, "ground_state": {"method": "r²SCAN", "program": "dft", "energy_above_hull_meV_per_atom": 28, "magnetic_order": "ferrimagnetic"}, "notes_on_the_results": {"notes": ["Spin–orbit coupling is added to the collinear state by second variation. In r²SCAN the spin moments within atomic spheres are Cr 2.68, Ni −0.91, Rh −0.62 μB. The magnetic atoms are taken to be those of Cr and Ni.", "The easy axis is c. Spins at right angles to it, along a, cost 0.206 meV per magnetic atom more, so K = 1.28 MJ/m³, to within about 0.04 from the k-points and how they are summed.", "In meV per magnetic atom, the energy along a less that along c is made of +0.191 from spin–orbit coupling in second variation with smearing, +0.008 from removing the smearing and +0.007 from the dipolar fields between the atoms (without a sample's shape). Half the change in each element's spin–orbit energy is Cr +0.051, Ni +0.029, Rh +0.103. That splits what two elements cause together equally between them, and would add up to the first part if second order were exact.", "Orbital moments are means over a site's atoms, projected on orthogonalised (Löwdin) atomic orbitals, in second variation, and positive where parallel to the atom's spin.", "The anisotropy field 2|K|/M would be 19.2 T and the hardness 7.57, but no field, magnetic hardness or energy product is given as a value where μ₀M is under 0.2 T.", "The dipolar part is summed over the spin density of the run without spin–orbit coupling. It leaves out each atom's field on itself, taking an atom to be all the points that lie nearest to it.", "In its projected form, r²SCAN sees the spin density only along the direction that is being tested, so a tilt of the spins away from that direction has no exchange field.", "The finest k-mesh has 18,522 points. The directions' energies are summed on it by tetrahedra, which have no smearing but converge more slowly with the k-mesh. The density, the spin and orbital moments and the elements' shares have a Gaussian smearing of 0.1 eV. The PAW data and the cutoff, of 528 eV, are the defaults of the DFT code."]}, "run_times": {"this_property": ["r²SCAN single point (4 atoms, 686 k-points, spin-polarised): 19 s on 4 vCPUs (Intel Xeon).", "NumPy and SciPy, dipolar sum over the spin density: 2 s on 4 vCPUs (Intel Xeon).", "r²SCAN single point with force-theorem magnetic anisotropy, continued from the converged state, 2 runs (4 atoms, 686 k-points, spin-polarised): 2.4 min (5,488-point k-mesh for the non-self-consistent bands) and 5.1 min (18,522-point k-mesh for the non-self-consistent bands) on 4 vCPUs (Intel Xeon).", "Together these used 31 vCPU-minutes."]}}